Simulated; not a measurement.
{"fragment": "CH3CH2CH2", "formula": "C3H7", "face": "NiAl(110)", "about": "Part of a network of reactions for the thermal atomic layer deposition of NiAl on itself. The slab was cut from the crystal at rev-vdW-DF2's lattice (a = 2.881 Å), and is 6.2 Å thick, with its lowest 50% of atoms held and Al and Ni outermost. In rev-vdW-DF2 it had the lowest surface energy of 8 endings of 5 low-index faces that aren't polar, each in its smallest cell, at chemical potentials midway between those of the film's equilibria with its two neighbouring solids. In rev-vdW-DF2's tests of this slab with Cl, CO and an adatom, a finer k-mesh than the energies' moved an energy of adsorption by up to 0.02 eV (1.2%), a wider cell (where the site was the same) by 0.01 eV (1.1%), and more held layers by 0.04 eV (2.9%), where the percentages are of those energies' mean size.", "method": "Plane-wave PAW DFT. rev-vdW-DF2 made the structures and vibrations, from starts that learned potentials proposed, and r²SCAN+rVV10, optB88-vdW and RPBE are single points on those structures. optB88-vdW is close kin to rev-vdW-DF2, so their agreement shows little, and RPBE has no dispersion, so it binds large fragments too weakly. A star marks what is adsorbed. Each fragment is alone in its cell on a clean face, where a film that grows is crowded and rough. Energies are electronic, with no zero-point energy unless they say so. The slab is Al32Ni32, with its lowest 32 atoms held, in a cell of 0.94 nm² by 25 Å, with a dipole correction. Its k-mesh is 2×2 shifted for structures and 3×3 for energies, which are extrapolated from a Gaussian smearing of 0.2 eV. Each energy had a search for lower electronic states. rev-vdW-DF2's also tested for a magnet, and the other methods have spin only where it found one. Free molecules and solids were relaxed in rev-vdW-DF2 too, in cells and meshes of their own, and each method has one cutoff for them and the slab. Atoms count as bonded within 1.22 times the sum of their covalent radii plus 0.1 Å, and hollows of different stacking aren't told apart. Wavenumbers are with the slab held still, so by the reduced mass the stretch of a bond to one of its atoms is too low, by up to about half where that atom is much the lighter.", "search": "The learned potential PET-MAD relaxed 112 starts, which were made by docking it at random sites. It then tried 64 changes to the lowest. Another learned potential relaxed 144 more starts. DFT relaxed 5 of the proposed structures.", "known_errors": ["Against 9 binding energies of H, O and small molecules on Ru, Rh and Ir, derived from measurements, the mean absolute error was 0.33 eV (29% of the mean size) in rev-vdW-DF2, 0.49 (43%) in r²SCAN+rVV10, 0.33 (29%) in optB88-vdW and 0.29 (25%) in RPBE. In rev-vdW-DF2, all of them were too strong. RPBE's error is mostly that of NH₃ and two alkanes, which it binds too weakly or not at all. In rev-vdW-DF2, 7 differences between them of over 0.2 eV (0.61 on average) were 25% off, and 100% had the right sign. So rev-vdW-DF2 missed our pass mark (0.2 eV and 25%, with differences under 50% off and 85% right in sign). Trends between faces are barely tested. No measured case had a halogen, a precursor or a large ligand, or was on Mo or a compound.", "A random 75 early fragments were searched again, about three times as hard and from another seed. In rev-vdW-DF2 that found a state over 0.1 eV lower (3% of a mean formation energy) in 6 of them, by at most 0.8 eV. The larger ones among them had had about 50 to 65 starts on PET-MAD, where later ones have 112."], "formation_energy_eV": {"reaction": "3 CH4(g) → CH3CH2CH2* + 2.5 H2(g)", "rev-vdW-DF2": 2.06, "r²SCAN+rVV10": 2.2, "optB88-vdW": 2.03, "RPBE": 2.98, "range": "0.95 eV, 41% of their mean size (0.17 eV without RPBE)", "signs": "agree"}, "in_rev-vdW-DF2": {"bonded": "C to 1 Al and 1 Ni", "bonds_to_the_slab_Å": {"C1–Al(s)": [2.09], "C1–Ni(s)": [2.36]}, "own_bonds_Å": {"C1–C4": 1.54, "C4–C7": 1.53}, "bader_charge_e": -0.63, "bader_charges_e": {"C1": -0.64, "C4": 0.06, "C7": 0.03}, "work_function_eV": {"clean": 4.89, "with_it": 4.5}, "d_band_centre_of_the_bonded_atoms_when_clean_eV": -1.53, "largest_move_of_a_slab_atom_Å": 0.12, "wavenumbers_cm-1": "21 45 72 160 195 236 278 488 532 742 866 954 1012 1015 1150 1180 1262 1297 1341 1358 1413 1442 1446 2590 2867 2916 2931 2939 2998 3002", "poses_and_their_eV_above_it_on_the_structures_mesh": [["C to 1 Al and 1 Ni", 0.0], ["C to 1 Al", 0.01], ["C to 1 Al", 0.02], ["C to 1 Al and 1 Ni", 0.05]], "structure_Å": "C1 0.00 0.00 1.84; H2 -0.27 -1.00 2.23; H3 1.13 -0.06 1.81; C4 -0.35 1.09 2.87; H5 -1.44 1.11 3.03; H6 -0.11 2.09 2.46; C7 0.38 0.89 4.20; H8 0.14 -0.08 4.64; H9 1.47 0.93 4.05; H10 0.11 1.68 4.92; Al(s) -1.16 0.18 0.11; Ni(s) 1.37 0.17 -0.07"}, "run_times": ["a search for a fragment's poses with the learned potential PET-MAD (74 atoms): 303 s on 16 vCPUs (AMD EPYC).", "relaxations with a learned potential, and not DFT (74 atoms): 20 s on one shared H100.", "rev-vdW-DF2 relaxation of a slab, 6 runs (64 to 74 atoms): 23 to 258 s each on 16 vCPUs (AMD EPYC).", "rev-vdW-DF2 single point on a slab, with a search for lower electronic states, 4 runs (64 to 74 atoms): 12 to 282 s each on 16 vCPUs (AMD EPYC).", "r²SCAN+rVV10 single point on a slab, with a search for lower electronic states, 2 runs (64 to 74 atoms): 68 to 190 s each on 16 vCPUs (AMD EPYC).", "optB88-vdW single point on a slab, with a search for lower electronic states, 2 runs (64 to 74 atoms): 25 to 47 s each on 16 vCPUs (AMD EPYC).", "RPBE single point on a slab, with a search for lower electronic states, 2 runs (64 to 74 atoms): 17 to 32 s each on 16 vCPUs (AMD EPYC).", "rev-vdW-DF2 force constants of an adsorbate by finite differences in the DFT code, 2 runs (74 atoms): 400 to 563 s each on 16 vCPUs (AMD EPYC)."]}